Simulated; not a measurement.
{"formula": "LuAuAl", "space_group": "P-62m", "property": "electric field gradients and quadrupole couplings", "method": {"name": "r²SCAN", "program": "dft", "known_error": "These runs use's own PAW data, which differ from the ground state's."}, "notes": ["The gradients are for atoms at rest. Vzz is the tensor's principal value of largest size. A coupling is the size of eQVzz/h, for the isotope's tabulated quadrupole moment Q (Stone, IAEA, INDC(NDS)-0833, 2021). A site's number counts its element's sites in the structure's order.", "Spin–orbit coupling is left out, which can move the gradients at and beside Lu and Au. In our tests it moved some heavy elements' by next to nothing, and Bi's in Bi₂Se₃ by over half."], "caution": "Some of these results are doubtful; see the notes after them.", "structure": {"cell": {"a": 7.129, "c": 4.048}, "sites": [["Lu", "3f", 0.4144, 0, 0], ["Au", "1a", 0, 0, 0], ["Au", "2d", "1/3", "2/3", 0.5], ["Al", "3g", 0.7577, 0, 0.5]], "relaxed_in": "r²SCAN", "starting_structure": "a calculated one from the Materials Project"}, "values": {"sites": {"Lu": {"Vzz_1e21_V_per_m2": -9.89, "asymmetry": 0.89, "isotope": "175Lu", "quadrupole_coupling_size_MHz": 835, "highest_NQR_line_MHz": 164}, "Au1": {"Vzz_1e21_V_per_m2": -11.2, "asymmetry": 0.0, "Vzz_axis": "along c", "isotope": "197Au", "quadrupole_coupling_size_MHz": 148, "highest_NQR_line_MHz": 74.0}, "Au2": {"Vzz_1e21_V_per_m2": 17.9, "asymmetry": 0.0, "Vzz_axis": "along c", "isotope": "197Au", "quadrupole_coupling_size_MHz": 236, "highest_NQR_line_MHz": 118}, "Al": {"Vzz_1e21_V_per_m2": 0.76, "asymmetry": 0.17, "isotope": "27Al", "quadrupole_coupling_size_MHz": 2.7, "highest_NQR_line_MHz": 0.805}}}, "ground_state": {"method": "r²SCAN", "program": "dft", "energy_above_hull_meV_per_atom": 0, "magnetic_order": "none"}, "notes_on_the_results": {"notes": ["By Löwdin's projections in the DFT code, Au1's d orbitals hold 9.48 electrons, and dxy + dx²−y² − (dxz + dyz)/2 − dz² is +0.03, with z along the axis of Vzz; Au2's d orbitals hold 9.49 electrons, and dxy + dx²−y² − (dxz + dyz)/2 − dz² is +0.01, with z along the axis of Vzz. These counts move charge from anions to cations, so they compare only between sites with like neighbours, and to about 0.03 electron. A positive imbalance makes Vzz more positive, but uneven p orbitals, which aren't counted, often outweigh it.", "The gradient at Au1 and Au2 is less sure than the known error says. Those of linear gold(I) were 11 to 38% too small, and those of square-planar gold(III) up to 1.9 mm/s off, most of all where the measured one is near zero.", "At Lu and Al, a coarser mesh of k-points may change the gradient by up to a quarter, or by 0.04 × 10²¹ V/m² where it is small.", "Where the asymmetry is near 1, Vzz's sign and axis say little."]}, "run_times": {"this_property": ["r²SCAN single point with electric field gradients (9 atoms, 2,880 k-points): 1.8 min on 4 vCPUs (Intel Xeon).", "r²SCAN single point with electric field gradients on a coarser k-mesh as a check (9 atoms, 1,296 k-points): 60 s on 4 vCPUs (Intel Xeon).", "r²SCAN single point (9 atoms, 588 k-points): 36 s on 4 vCPUs (AMD EPYC).", "Together these used 13 vCPU-minutes."]}}